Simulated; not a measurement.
{"formula": "BaNiIrGa", "space_group": "R3m", "property": "Mössbauer parameters", "of": {"nucleus": "193Ir"}, "method": {"name": "r²SCAN", "program": "dft", "known_error": "These runs use's own PAW data, which differ from the ground state's."}, "notes": ["Spin–orbit coupling is left out, which can move the gradients at and beside Ir. In our tests it moved some heavy elements' by next to nothing, and Bi's in Bi₂Se₃ by over half."], "caution": "The crystal's structure or ground state is in some doubt; see the notes after the results.", "structure": {"cell": {"a": 4.267, "c": 16.942}, "sites": [["Ba", "3a", 0, 0, 0], ["Ni", "3a", 0, 0, 0.1873], ["Ir", "3a", 0, 0, 0.499], ["Ga", "3a", 0, 0, 0.8106]], "relaxed_in": "r²SCAN", "starting_structure": "a calculated one from the Alexandria database"}, "values": {"sites": {"Ir": {"isomer_shift_mm_per_s": 0.8, "quadrupole_splitting_mm_per_s": 1.64, "Vzz_1e21_V_per_m2": 10.6, "asymmetry": 0, "Vzz_axis": "along c"}}}, "ground_state": {"method": "r²SCAN", "program": "dft", "energy_above_hull_meV_per_atom": 66, "magnetic_order": "none"}, "notes_on_the_results": {"notes": ["The parameters are for atoms at rest. Velocities are for the γ ray of 73 keV. The splitting has the sign of eQVzz, for the ground level's tabulated quadrupole moment Q of +751 mb (Stone, IAEA, INDC(NDS)-0833, 2021).", "By Löwdin's projections in the DFT code, Ir's d orbitals hold 8.14 electrons, and dxy + dx²−y² − (dxz + dyz)/2 − dz² is −0.36, with z along the axis of Vzz. These counts move charge from anions to cations, so they compare only between sites with like neighbours, and to about 0.03 electron. A positive imbalance makes Vzz more positive, but uneven p orbitals, which aren't counted, often outweigh it.", "The isomer shift is against Ir metal, from the density at the nucleus by a straight line that is fitted to the measured shifts of 7 sites. So few sites make the known error itself unsure, and five of them are complex ions, which we calculated in salts of our own choice.", "The remaining notes are on the crystal's structure and ground state.", "Spin–orbit coupling takes the ground state's density of states at the Fermi level from 0.67 to 0.90 per eV per atom. So large a change may come from a sharp peak, and is then unreliable."]}, "run_times": {"this_property": ["r²SCAN single point with electric field gradients (4 atoms, 12,544 k-points): 3.7 min on 4 vCPUs (Intel Xeon).", "r²SCAN single point with electric field gradients on a coarser k-mesh as a check (4 atoms, 5,324 k-points): 98 s on 4 vCPUs (Intel Xeon).", "r²SCAN single point (4 atoms, 2,704 k-points): 38 s on 4 vCPUs (AMD EPYC).", "Together these used 24 vCPU-minutes."]}}